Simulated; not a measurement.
{"formula": "LaCuAuIn", "space_group": "F-43m", "property": "Bader charges", "method": {"name": "r²SCAN, with Bader's analysis of the density", "program": "our DFT code", "known_error": "In our tests on over 100 crystals, our DFT code's and VASP's mean charges of an element differed by 0.01 e in the median, and by about 0.3 e at most, in perchlorates, where our DFT code's match a calculation with all the electrons."}, "notes": ["A Bader charge is not an oxidation state: in a salt it's usually smaller, and in an alloy it also counts how the atoms share the space.", "Our own script averages the atoms' charges, and gives any maximum of the density on a bond between two like atoms of a non-metal or metalloid to those atoms.", "Electrons between the atoms, as in an electride, count as an atom's unless the density has a maximum there.", "The values leave out spin–orbit coupling."], "structure": {"cell": {"a": 7.044}, "sites": [["La", "4a", 0, 0, 0], ["Cu", "4c", 0.25, 0.25, 0.25], ["Au", "4d", 0.75, 0.75, 0.75], ["In", "4b", 0.5, 0.5, 0.5]], "relaxed_in": "r²SCAN", "starting_structure": "a calculated one from the Open Quantum Materials Database"}, "values": {"mean_charges_e": {"La": 1.48, "Cu": -0.46, "Au": -1.11, "In": 0.09}, "mean_basin_volumes_Å3": {"La": 20.7, "Cu": 18.7, "Au": 25.7, "In": 22.3}}, "ground_state": {"method": "r²SCAN", "program": "our DFT code", "energy_above_hull_meV_per_atom": 140, "magnetic_order": "none"}, "run_times": {"this_property": ["Our DFT code, r²SCAN single point with Bader charges (4 atoms, 14×14×14 k-mesh): 20 s on 4 vCPUs (AMD EPYC)."]}}